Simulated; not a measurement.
{"formula": "YIr3Si7", "space_group": "R-3c", "property": "optical response and colour of a metal", "method": {"name": "r²SCAN", "program": "dft", "known_error": "In our tests on 21 metals, its reflectance near 633 nm missed the measured one by 4 percentage points in the median, but by 19 to 28 in copper, TiN and AuAl₂, and in an earlier test by 38 in VN."}, "notes": ["The spectrum is that of independent particles, without local fields or spin–orbit coupling. The free electrons' damping isn't calculated, but taken as 0.1 eV. The transitions between bands are smeared by 0.1 eV, and their lifetimes, which would smooth peaks and dips, are left out.", "A reflectance is a flat surface's at normal incidence, and the colour is that of its mirror reflection in daylight. They and ε are means over polarisations. The film is free-standing and has that mean ε, and the sunlight is AM1.5G. The sphere is far smaller than the wavelength, and a value for a range is a mean over photon energy. The dip is the lowest clear local minimum from 390 to 750 nm, and its place is only rough."], "caution": "Some of these results are doubtful; see the notes after them.", "values": {"unscreened_plasma_energy_of_free_electrons_eV": null, "polarisation_of_plasmon_and_onset": "none, as they are those of the mean ε", "lowest_plasmon_eV": null, "interband_onset_eV": 0.74, "reflectance_percent": {"450 nm": 48, "550 nm": 46, "633 nm": 47, "650 nm": 48}, "permittivity_at_633_nm": {"ε1": 18, "ε2": 17}, "dip_in_reflectance": {"wavelength_nm": 580, "reflectance_percent": 45}, "interband_ε2": {"0.5 eV": 0.01, "0.75 eV": 1.2, "1 eV": 6.0, "1.25 eV": 7.6, "1.5 eV": 12, "2 eV": 16, "3 eV": 20, "5 eV": 17}, "colour_CIELAB": {"L*": 73, "a*": 1, "b*": -2, "C*": 2}, "sunlight_absorbed_by_an_opaque_piece_percent": 53, "daylight_through_a_10_nm_film_percent": 25, "width_of_hyperbolic_range_eV": 0.0, "absorption_of_a_small_sphere_in_water_um2_per_um3": {"400 to 700 nm": 6.2, "700 to 1350 nm": 1.5}, "mean_interband_ε2_from_800_to_2500_nm": 5.5}, "structure": {"cell": {"a": 7.588, "c": 20.105}, "sites": [["Y", "6b", 0, 0, 0], ["Ir", "18e", 0.3211, 0, 0.25], ["Si", "6a", 0, 0, 0.25], ["Si", "36f", 0.0119, 0.2003, 0.1379]], "relaxed_in": "r²SCAN", "starting_structure": "a calculated one from the Alexandria database"}, "ground_state": {"method": "r²SCAN", "program": "dft", "energy_above_hull_meV_per_atom": 0, "magnetic_order": "none"}, "notes_on_the_results": {"notes": ["In this method it is a semimetal, whose few free carriers depend on how the Fermi level is smeared. Their plasma energy comes out about 0.4 eV (0.4 across c and 0.3 along c), which is too rough to count as a value, and the plasmon gets none either.", "Up to 8 eV, the mean ε₂ of the transitions between bands has local peaks of 18 at 1.8 eV and 20 at 3.1 eV. It first reaches 1 at 0.74 eV.", "The absorption of a small sphere of it in water has no strong, clear peak between 0.5 and 5 eV, but rises to 29 μm² per μm³ by 5 eV. The sphere's plasmon needs ε₁ near −3.5 and a small ε₂.", "From 5.19 eV to 6.01 eV, ε₁ is negative for one polarisation and positive for another. But to count as hyperbolic it has to be larger in size than ε₂ in both, and no such range is 0.05 eV wide. Within that stretch it comes nearest at 5.32 eV, where ε is −1.4 + 17i across c and 1.2 + 15i along c.", "The remaining notes are on the crystal's structure and ground state.", "The ground state's bands, in r²SCAN, touch or overlap only slightly, and that functional can close a real gap."]}, "run_times": {"this_property": ["r²SCAN single point with independent-particle optics (22 atoms, 6×6×6 k-mesh, 231 bands, k·p interpolation between the k-points): 58 s on 16 vCPUs (AMD EPYC)."]}}